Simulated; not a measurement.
{"formula": "TlAcSe2", "space_group": "R-3m", "property": "relaxed structure and formation energy", "method": {"name": "r²SCAN+rVV10", "program": "our DFT code", "known_error": "On compounds with a large volume per atom in our tests, it missed measured formation enthalpies by 0.06 eV per atom and volumes by 1.7% on average."}, "notes": ["A learned potential took the relaxation's first steps, and DFT finished it. No distortion of lower symmetry was looked for, except any that an order of spins or orbitals brings, so the crystal may be unstable against one.", "The values with spin–orbit coupling rest on a further run, with no atom moved. All the others leave it out. In our tests on six compounds, our DFT code and VASP differed by 0.01 eV per atom on average in the coupling's effect on the formation energy.", "The hull is built from a list of measured and predicted phases of these elements, in the same method. Most of those were relaxed by a learned potential and then loosely by DFT, which in a few left the potential's cell as it was.", "Without spin–orbit coupling, which lowers free atoms of Tl, Pb, Bi and Po, the cohesive energy is too high.", "The formation energy is relative to hcp Tl, fcc Ac and trigonal Se.", "Actinium has no stable isotope, so this crystal is radioactive.", "The gap in r²SCAN+rVV10 is typically 20 to 30% too narrow, by our tests."], "structure": {"cell": {"a": 4.541, "c": 22.724}, "sites": [["Tl", "3a", 0, 0, 0], ["Ac", "3b", 0, 0, 0.5], ["Se", "6c", 0, 0, 0.2406]], "relaxed_in": "r²SCAN+rVV10", "before_relaxation": {"source": "a calculated one from the Alexandria database", "space_group": "R-3m", "cell": {"a": 4.574, "c": 23.115}, "sites": [["Tl", "3a", 0, 0, 0], ["Ac", "3b", 0, 0, 0.5], ["Se", "6c", 0, 0, 0.2392]]}}, "values": {"formation_energy_eV_per_atom": -1.639, "energy_above_hull_meV_per_atom": 30, "cohesive_energy_eV_per_atom": 4.54, "band_gap_eV": 2.12, "gap_is_direct": false, "least_direct_gap_eV": 2.19, "density_g_per_cm3": 7.24, "volume_Å3_per_atom": 33.81, "magnetic_order": "none", "formation_energy_with_spin_orbit_eV_per_atom": -1.6, "band_gap_with_spin_orbit_eV": 2.02, "least_direct_gap_with_spin_orbit_eV": 2.02, "dimensions_of_bonding": 3, "is_polar": false, "nearest_neighbours_Å": {"Ac–Se": 3.11, "Tl–Se": 3.36}, "neighbours": {"Tl": "6 Se at 3.36 Å [TlSe₆ octahedron, angles 85 to 95°]", "Ac": "6 Se at 3.11 Å [AcSe₆ octahedron, angles 86 to 94°]", "Se": "3 Ac at 3.11 Å and 3 Tl at 3.36 Å"}, "lowest_mixture_of_other_formulas": [{"formula": "TlAc5Se8", "space_group": "I-4", "share_of_atoms": 0.7, "formation_energy_eV_per_atom": -2.203, "structure_is_by_analogy": true}, {"formula": "Tl2Se", "space_group": "P3", "share_of_atoms": 0.3, "formation_energy_eV_per_atom": -0.424, "structure_is_by_analogy": true}], "energy_above_that_mixture_meV_per_atom": 30}, "notes_on_the_results": {"notes": ["Through its 6 Se, Tl shares edges with 6 Tl and 6 Ac, and corners with 6 Ac. Through its 6 Se, Ac shares edges with 6 Tl and 6 Ac, and corners with 6 Tl.", "Learned potentials relaxed some other structures of this formula and put them higher, and DFT didn't calculate them. The nearest is in space group Fm-3m, and is estimated to lie about 90 meV per atom higher.", "The relaxed crystal is itself among the listed phases, one built by analogy with a form of TlPrSe₂.", "No moments survive from a start with parallel spins.", "The band gap is indirect, from the zone-boundary point k = (0, 0, 1.5) to the zone-boundary point k = (0, 0.5, 1). The least direct gap lies at the zone-boundary point k = (0, 0, 1.5). Here k is in the reciprocal axes of the conventional cell."]}, "run_times": {"relaxation_and_ground_state": ["The learned potential PET-MAD, first guess at the structure, which DFT may not use (4 atoms): 12 s on 4 vCPUs (AMD EPYC).", "Our DFT code, r²SCAN+rVV10 single point, 2 runs (4 atoms): 15 s (49 k-points) and 39 s (64 k-points, spin-polarised) on 4 vCPUs (Intel Xeon).", "Our DFT code, r²SCAN+rVV10 relaxation, 2 runs (4 atoms): 93 s (256 k-points, 7 steps) and 94 s (64 k-points, 9 steps) on 4 vCPUs (Intel Xeon).", "Our DFT code, r²SCAN+rVV10 single point with band energies, 2 runs (4 atoms, 64 k-points): 13 s (bands at 8 k-points) and 22 s (bands at 50 k-points) on 4 vCPUs (Intel Xeon).", "Our DFT code, r²SCAN+rVV10+SOC single point with band energies (4 atoms, 49 k-points, bands at 8 k-points): 35 s on 4 vCPUs (Intel Xeon).", "Together these used 22 vCPU-minutes."]}}